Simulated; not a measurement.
{"formula": "HfZr2Zn6", "space_group": "P6/mmm", "property": "orbital make-up of the electronic states", "method": {"name": "r²SCAN, with Löwdin's projections of the states", "program": "our DFT code", "known_error": "In our tests on 61 crystals, our DFT code and VASP agreed within 0.05 eV on a centre and 1 point on a share nine times in ten, but another choice of orbitals often changes a share by 10 to 60% of itself, and typically moves a centre by 0.1 eV, or by 0.3 for an early metal's d and 0.7 for a metal's p."}, "notes": ["Our DFT code projects the states on free atoms' orbitals, made orthogonal by Löwdin's method, and our own script averages over energy, so counts and shares are approximate.", "A shell's centre is the mean energy of the middle 80% of its filled states, over all its element's atoms, and its marks are the means around their 10% and 90% points. Its count includes its share of the bonds, so a formally empty shell has one too.", "In our tests against measurement (in arXiv:1505.05245 and arXiv:2007.11150), r²SCAN put the d states of Zn and Cd 1.6 to 3.2 eV too high.", "Energies are from the Fermi level, and states are counted down to −17 eV. A shell may have gaps between its marks, so its centre is a mean and needn't be a level. Weight in a distant band can pull a mark far out, and the centre too.", "Densities of states are of both spins, and are converged to about 5%, except beside narrow peaks and in dips. Those at the Fermi level are averaged over about 0.1 eV, so beside a steep edge they take in its tail.", "The rest of the states lies in shells that aren't named, such as most elements' outer s, or in no orbital, as between the atoms. Most metals' empty p shells aren't projected on, so their neighbours' counts and shares take in part of that weight.", "These states are calculated without spin–orbit coupling, which would split Hf 5d."], "values": {"filled_shells": {"Hf 5d": {"electrons_per_atom": 3.7, "centre_eV": -1.92, "lower_mark_eV": -5.9, "upper_mark_eV": -0.2}, "Zr 4d": {"electrons_per_atom": 3.6, "centre_eV": -1.68, "lower_mark_eV": -5.5, "upper_mark_eV": -0.2}, "Zn 3d": {"electrons_per_atom": 9.9, "centre_eV": -7.22, "lower_mark_eV": -7.7, "upper_mark_eV": -6.7}}, "states_at_the_fermi_level_per_eV_per_atom": 0.66, "mean_states_per_eV_per_atom_in_ranges_from_the_fermi_level": {"−1.5 to 0 eV": 0.69, "−0.3 to 0 eV": 0.74, "0 to 0.3 eV": 0.52, "0 to 1.5 eV": 0.36}, "shares_at_the_fermi_level_percent": {"Zr 4d": 53, "Hf 5d": 23, "Zn 3d": 2, "the rest": 21}, "states_at_the_fermi_level_per_eV_per_atom_of_its_element": {"Hf 5d": 1.38, "Zr 4d": 1.56, "Zn 3d": 0.024}}, "structure": {"cell": {"a": 7.401, "c": 3.195}, "sites": [["Hf", "1a", 0, 0, 0], ["Zr", "2c", "1/3", "2/3", 0], ["Zn", "6k", 0.3325, 0, 0.5]], "relaxed_in": "r²SCAN", "starting_structure": "a calculated one from the Alexandria database"}, "ground_state": {"method": "r²SCAN", "program": "our DFT code", "energy_above_hull_meV_per_atom": 19, "magnetic_order": "none"}, "notes_on_the_results": {"notes": ["Within 1.5 eV of the Fermi level the density of states, per eV and atom and averaged over about 0.1 eV, is highest (0.88) at −0.40 eV. It stays above half of that from −1.83 to +0.28 eV, which reaches beyond those 1.5 eV. Within 1.5 eV of the Fermi level it is lowest (0.25) at +1.05 eV."]}, "run_times": {"this_property": ["Our DFT code, r²SCAN single point with density of states (9 atoms, 396 k-points, 2,100-point k-mesh for the density of states): 47 s on 4 vCPUs (AMD EPYC)."]}}